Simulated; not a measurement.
{"formula": "RbTl5Cl6", "space_group": "C2/m", "property": "band gap", "method": {"name": "HSE06, without phonons or spin–orbit coupling, but for the values that name the coupling", "program": "dft", "known_error": "In our tests on ten halides of Tl or Pb, HSE06 without spin–orbit coupling missed the measured gap by 0.3 eV on average, either way."}, "notes": ["The change that spin–orbit coupling makes to the gap is from HSE06 made self-consistent with it.", "In our tests on five halides of Tl or Pb, HSE06's gap with the coupling was 0.4 to 1.0 eV narrower than the measured one.", "Coordinates of k are in the reciprocal axes of the conventional cell."], "values": {"band_gap_eV": 3.57, "gap_type": "indirect, but nearly direct", "valence_top_at": "Γ", "conduction_bottom_at": "zone-boundary point k = (0, 1, 0)", "least_direct_gap_eV": 3.59, "least_direct_gap_at": "zone-boundary point k = (0, 1, 0)", "band_gap_with_spin_orbit_eV": 3.34, "least_direct_gap_with_spin_orbit_eV": 3.35}, "structure": {"cell": {"a": 7.828, "b": 13.554, "c": 7.829, "beta": 109.47}, "sites": [["Rb", "2a", 0, 0, 0], ["Tl", "2d", 0, 0.5, 0.5], ["Tl", "4g", 0, 0.3331, 0], ["Tl", "4h", 0, 0.1661, 0.5], ["Cl", "4i", 0.254, 0, 0.7512], ["Cl", "8j", 0.2476, 0.3318, 0.7479]], "relaxed_in": "r²SCAN+rVV10", "starting_structure": "a calculated one from the Alexandria database"}, "ground_state": {"method": "r²SCAN+rVV10", "program": "dft", "energy_above_hull_meV_per_atom": 33, "band_gap_eV": 3.04, "band_gap_with_spin_orbit_eV": 2.8, "magnetic_order": "none"}, "run_times": {"this_property": ["HSE06 single point with band energies (12 atoms, 18 k-points, bands at 2 k-points): 24 s on 16 vCPUs (Intel Xeon).", "HSE06 single point (12 atoms, 12 k-points): 12 s on 16 vCPUs (Intel Xeon).", "HSE06+SOC single point (12 atoms, 12 k-points): 66 s on 16 vCPUs (Intel Xeon).", "Together these used 27 vCPU-minutes."]}}